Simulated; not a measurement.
{"title": "A matched pair for the selective deposition of HfO₂: HfCl₄, with SiMe₂(NMe₂)₂ as the inhibitor, on TiSi₂(001) and on SiO₂", "precursor": "HfCl₄ [hafnium tetrachloride]", "inhibitor": "SiMe₂(NMe₂)₂ [bis(dimethylamino)dimethylsilane]", "co-reactant": "H₂O [water]", "series": ["Selective deposition: HfCl₄ [hafnium tetrachloride], after SiMe₂(NMe₂)₂ [bis(dimethylamino)dimethylsilane], on two surfaces. The first is each member in turn, and the second is amorphous SiO₂ with 4.1 OH per nm²", "Selective deposition: HfCl₄ [hafnium tetrachloride], after each inhibitor, on two surfaces. The first is bare C54-TiSi₂(001), and the second is amorphous SiO₂ with 4.1 OH per nm²"], "method": "Plane-wave PAW DFT, on periodic slabs. Learned potentials quenched any glass and proposed the poses and paths, and r²SCAN+rVV10 refined the lowest, so it gives the structures, bond lengths and charges. The other functionals' energies are single points on those structures, with hybrids only where the slab has a gap. A lower pose or path may exist, and only a few sorts of first reaction were searched. On a layer those were up to three sorts at what is left of the surface, and one attack on the inhibitor.", "known_errors": "Such calculations failed our test of whether they predict a measured selectivity. A kinetic rule, which we fixed beforehand, turned their energies into a call of growth on one surface, on the other, or with no selectivity. It was right for 22 of 50 published cases (44%), where always saying “no selectivity” is right for 25. Of the 25 selective cases it got 6 and had 3 backwards, and it called 9 of the other 25 selective. Where all the functionals agreed it was right for 19 of 38. On 24 further cases it got 11, as does that same guess. This tests the slabs, the energies and that rule together, and says nothing of any one energy's accuracy. The simpler comparisons of rates that are given here weren't tested themselves, and neither they nor the methods' agreement should be read as a forecast of whether or where a film grows. Each surface is one small, ideal patch, which is taken to stay as it is. A rate is that of the most reactive site that was found, however scarce, so a face with few such sites can seem as reactive as one with many. Steps, grain boundaries, dirt, later reactions, the precursor's decomposition in the gas and the growth of nuclei are left out, so a ratio of first steps' rates isn't a film's selectivity. This method's transition states missed our check against measurements: r²SCAN+rVV10 put 18 of 19, mostly of small molecules on silicon and metals, lower against the gas than experiments do, and was off by 0.38 eV on average (76% of their mean size, or 3.7 decades in a rate at 250 °C), and rev-vdW-DF2 by 0.30 eV (59%). A second check judged r²SCAN+rVV10's mean errors by pass marks that we fixed beforehand. Its measurements are mostly of small molecules, and its desorptions mostly of weakly bound ones, near 200 K. The 55 free-energy barriers to desorption from metals were 22% off, mostly too high, which passes, but is no better than guessing one value for all (rev-vdW-DF2 was 30% off, mostly too low, and misses). Without Au and Ag r²SCAN+rVV10's error is 32%, which would miss. The 31 on bare oxides and graphite were 18% off, which passes (rev-vdW-DF2 was 29% off, and misses). The 20 prefactors of desorption were 1.5 decades off, mostly too high, which only just passes, but is no better than guessing one value for all. The 16 free-energy barriers to a first reaction on metals were 26% off, mostly too low, which misses (rev-vdW-DF2 was 26% off, mostly too low, and misses). The 14 free-energy barriers to a layer's decomposition on metals were 51% off, mostly too high, which misses, and is no better than guessing one value for all (rev-vdW-DF2 was 50% off, and misses). The worst was four times too high, in a perfect layer that left its fragments no free site, and 3 more layers gave no value. The 10 chances that a precursor reacts at a collision were 4.2 decades off, too high in 8, which misses, and is no better than guessing one value for all (rev-vdW-DF2 was 4.0 decades off, too high in 8, and misses). About half of those references are our estimates from the dose that saturates a face, whereas the calculation is for its best site. The 12 chances that H₂ or CH₄ reacts at a collision with a metal were 1.6 decades off, too high in 12, which passes (rev-vdW-DF2 was 1.0 decades off, too high in 10, and passes). The 43 full layers' densities were 27% off, which misses. On metals the outcome was right for 42 of 43 molecules that react on heating, and 18 of 27 that leave whole, which misses. Another 5 of its slowest cases hadn't ended. No rate was checked for a precursor of Mo, Ru or Hf, on a native oxide, or for any precursor on a layer. The TiSi₂(001) slab isn't in its lowest form. The values here count from the slab as it was prepared, unless they say otherwise. We didn't test whether a state has taken a lower form. The SiO₂ slab isn't in its lowest form. The values here count from the slab as it was prepared, unless they say otherwise.", "definitions": "Energies are electronic ones, in eV, with no zero-point term. A binding energy, a top and a reaction energy count from the surface and the molecule apart, and are negative where they lie lower. A reaction's top is its highest saddle, or what stands in for one, and its products may lie higher still. Its barrier is that top above the whole molecule's bound state, as it's given. No barrier was searched between that state and the gas or a path's start, so the desorption barrier is taken as the binding's size. A reaction's values are those of the site where its path was followed, and its product may lie lower at another. A table of the fastest reaction's rates takes each method's own fastest at each temperature. But on a layer each reaction's way in from the gas was followed too, and gives the top where it's the harder step. A layer's loss counts from the intact layer, with any co-reactant apart. It's that of one of the better-held molecules, so a weaker one may go sooner, and the last ones later. A method that has no value for it is given r²SCAN+rVV10's in the fates. Those and the uptakes are a freshly dosed layer's, before any co-reactant. A star marks what is bound to the surface, and ·H a molecule or ligand that has taken up a hydrogen.", "rates": {"about": "Rates are by transition-state theory, from each named method's energies on r²SCAN+rVV10's structures, with a value for each temperature. The spread is the range of the methods' logarithms. rev-vdW-DF2 and optB88-vdW are close kin, so their agreement shows little. Gases are ideal, with their translation, rigid rotation, symmetry number and spin. Calculated vibrations are r²SCAN+rVV10's harmonic ones, of the whole molecule and of the surface's light atoms that it engages. A small imaginary one counts as real, and any under 50 cm⁻¹ is raised to that. Vibrations from the clean face are r²SCAN+rVV10's harmonic ones for the same sort of state without the inhibitor, so they leave out any entropy that crowding takes. Estimated vibrations come from a rule of ours, which turns a gas's rigid motions into soft vibrations and is fitted to calculated ones, so their prefactors are only typical ones. On 919 calculated states, most of them outside that fit, it misses the free energy's thermal part by 12% on average (about 13-fold in a rate at 280 °C), and by far more with bulky ligands, so it's shifted to match a like calculated state where there is one. Every site is taken to cover 0.2 nm², to match the calculated one, to ignore its neighbours and to trap each molecule that strikes it while it's empty. Desorption follows from that by detailed balance. “At once” marks a constant over kT/h, about 10¹³ s⁻¹, where this theory fails and no spread is given. A reaction's rate is how fast an unreacted site is converted for good, if that were its only reaction. A product can fall back until its by-product leaves, or until a further step uses it up, which is assumed to take a second. Only the time that a site spends unreacted is counted, unless a reaction's note says otherwise, so a rate can exceed that step's. A layer's group that leaves as a molecule counts as lost only once it's in the gas. An H atom that splits off an arriving molecule on a metal is assumed not to return. The rate includes the wait for a molecule, so it can't exceed the collisions, and methods that all reach that limit may still differ on the barrier. Tunnelling, other conformers and a weakly bound molecule's free gliding are left out, so the spread isn't the whole error. These are single steps on an ideal face, and not rates of growth.", "celsius": [150, 250, 350], "pressures_Pa": {"precursor": 10, "inhibitor": 100, "co-reactant": 100}}, "surfaces": {"TiSi₂(001)": {"is": "bare C54-TiSi₂(001)", "note": "This four-layer slab takes a slight (2×1) distortion, which is calculated and not a measured one.", "work_function_eV": {"r²SCAN+rVV10": 3.84}}, "SiO₂": {"is": "amorphous SiO₂ with 4.1 OH per nm²", "note": "This is one patch of 1.5 nm² of one glass, whose sites differ from each other and from other patches'. It has strained small rings, and hollows about 5 Å deep.", "slab's_band_edges_from_the_vacuum_eV": {"r²SCAN+rVV10": {"highest_filled": -8.15, "lowest_empty": -1.93}, "HSE06-D3(BJ)": {"highest_filled": -9.09, "lowest_empty": -1.75}}}}, "precursor_on_the_clean_surfaces": {"TiSi₂(001)": {"cell": "1.57 nm², 96 atoms before the gas, 3×3 k-points and 510 eV", "whole_molecule": {"held_by": "2 bonds between its Hf and the face's Si and 3 bonds between its Cl and the face's Ti", "shortest_distances_Å": {"its Hf to the face's Si": 2.61, "its Cl to the face's Ti": 2.43}, "its_most_stretched_bond": "Hf–Cl, by 18%", "bader_charge_of_the_bound_molecule_e": -0.84, "binding_energy_eV": {"r²SCAN+rVV10": -3.52, "rev-vdW-DF2": -3.29, "optB88-vdW": -3.3, "spread": "0.23 eV (7%)"}, "vibrations": "calculated", "desorption": {"log10_prefactor_per_second_at_250_C": 18.0, "log10_rate_constant_per_second": {"r²SCAN+rVV10": [-22.5, -14.7, -9.5], "rev-vdW-DF2": [-19.8, -12.6, -7.7], "optB88-vdW": [-19.9, -12.6, -7.7], "spread": [2.1, 1.8]}}}, "fastest_reaction_by_r²SCAN+rVV10_at_250_C": {"equation": "HfCl₄ → HfCl₃* + Cl*", "doubts": ["Some of these results are doubtful; see the notes after them."], "sort": "scission of its Hf–Cl bond", "lengths_at_its_top_Å": {"Hf–Cl, parting": 4.05}, "bader_charge_of_the_gas's_atoms_at_its_end_e": -1.03, "reaction_energy_eV": {"r²SCAN+rVV10": -3.41, "rev-vdW-DF2": -3.22, "optB88-vdW": -3.22, "spread": "0.19 eV (6%)"}, "vibrations": "calculated and estimated", "log10_prefactor_per_second_at_250_C": 13.5, "notes_on_the_results": {"doubts": ["By r²SCAN+rVV10 at 250 °C its product mostly falls back, so its rate rests on the assumed further step, and would be higher if that is quicker, as when its parts move apart on the metal or one of them desorbs.", "Its product is only a shoulder just past the saddle, and no settled form of it was found.", "Its top has no imaginary vibration among the atoms that were moved, so it's very flat, or needs more of the face to move.", "Its saddle is very loose, or another motion's."]}}}, "SiO₂": {"cell": "1.45 nm², 101 atoms before the gas, 1×1 k-points and 540 eV", "whole_molecule": {"held_by": "2 bonds between its Hf and the face's O and 2 hydrogen bonds between its Cl and the face's H", "shortest_distances_Å": {"its Hf to the face's O": 2.32, "its Cl to the face's H": 2.36}, "its_most_stretched_bond": "Hf–Cl, by 6%", "bader_charge_of_the_bound_molecule_e": -0.04, "binding_energy_eV": {"r²SCAN+rVV10": -1.32, "rev-vdW-DF2": -1.03, "optB88-vdW": -1.28, "HSE06-D3(BJ)": -1.36, "ωB97M-V": -1.44, "spread": "0.41 eV (31%)"}, "vibrations": "calculated", "desorption": {"log10_prefactor_per_second_at_250_C": 17.4, "log10_rate_constant_per_second": {"r²SCAN+rVV10": [3.0, 5.7, 7.6], "rev-vdW-DF2": [6.4, 8.5, 9.9], "optB88-vdW": [3.5, 6.2, 8.0], "HSE06-D3(BJ)": [2.5, 5.4, 7.3], "ωB97M-V": [1.6, 4.6, 6.7], "spread": [4.8, 3.9, 3.2]}}}, "fastest_reaction_by_r²SCAN+rVV10_at_250_C": {"equation": "O–H* + HfCl₄ → O–HfCl₃* + HCl", "sort": "exchange of its Cl with the face's O–H", "lengths_at_its_top_Å": {"O–H, parting": 1.39, "H–Cl, forming": 1.43, "Hf–O, forming": 2.1}, "reaction_energy_with_the_by_product_in_the_gas_eV": {"r²SCAN+rVV10": -0.56, "rev-vdW-DF2": -0.43, "optB88-vdW": -0.59, "HSE06-D3(BJ)": -0.66, "ωB97M-V": -0.67, "spread": "0.24 eV (43%)"}, "desorption_barrier_of_the_by_product_eV": {"r²SCAN+rVV10": 0.5, "rev-vdW-DF2": 0.4, "optB88-vdW": 0.49, "HSE06-D3(BJ)": 0.43, "ωB97M-V": 0.49, "spread": "0.10 eV (20%)"}, "vibrations": "calculated", "log10_prefactor_per_second_at_250_C": 12.5}}}, "inhibitor_on_the_clean_surfaces": {"TiSi₂(001)": {"cell": "1.57 nm², 96 atoms before the gas, 3×3 k-points and 510 eV", "whole_molecule": {"held_by": "1 bond between its N and the face's Ti", "shortest_distances_Å": {"its N to the face's Ti": 2.5}, "its_most_stretched_bond": "Si–N, by 5%", "bader_charge_of_the_bound_molecule_e": -0.11, "binding_energy_eV": {"r²SCAN+rVV10": -1.28, "rev-vdW-DF2": -1.21, "optB88-vdW": -1.32, "spread": "0.11 eV (9%)"}, "vibrations": "calculated", "desorption": {"log10_prefactor_per_second_at_250_C": 19.5, "log10_rate_constant_per_second": {"r²SCAN+rVV10": [5.5, 8.2, 10.0], "rev-vdW-DF2": [6.2, 8.8, 10.5], "optB88-vdW": [5.0, 7.8, 9.7], "spread": [1.2, 1.0, 0.8]}}}, "fastest_reaction_by_r²SCAN+rVV10_at_250_C": {"equation": "SiMe₂(NMe₂)₂ → SiMe₂(NMe₂)* + NMe₂*, with further changes of bonds", "doubts": ["Some of these results are doubtful; see the notes after them."], "sort": "scission of its Si–NMe₂ bond", "lengths_at_its_top_Å": {"Si–N, parting": 2.02}, "bader_charge_of_the_gas's_atoms_at_its_end_e": -0.7, "vibrations": "calculated", "log10_prefactor_per_second_at_250_C": 11.2, "notes_on_the_results": {"doubts": ["By r²SCAN+rVV10 at 250 °C its product mostly falls back, so its rate rests on the assumed further step, and would be higher if that is quicker, as when its parts move apart on the metal or one of them desorbs.", "Another proposed path, which might be lower, came to nothing in DFT.", "Bonds other than its own changed too, and the energies include that."]}}, "other_reactions": [{"equation": "SiMe₂(NMe₂)₂ → C₆H₁₇N₂Si* + H*, by C–H scission", "doubts": ["Some of these results are doubtful; see the notes after them."], "notes_on_the_results": {"doubts": ["Its reaction energy is that of a lower form of the product, to which no way was calculated."]}}]}, "SiO₂": {"cell": "1.45 nm², 101 atoms before the gas, 1×1 k-points and 540 eV", "whole_molecule": {"held_by": "2 hydrogen bonds between its N and the face's H", "shortest_distances_Å": {"its N to the face's H": 1.6}, "bader_charge_of_the_bound_molecule_e": 0.17, "binding_energy_eV": {"r²SCAN+rVV10": -1.3, "rev-vdW-DF2": -1.23, "optB88-vdW": -1.45, "HSE06-D3(BJ)": -1.28, "ωB97M-V": -1.21, "spread": "0.24 eV (18%)"}, "vibrations": "calculated", "desorption": {"log10_prefactor_per_second_at_250_C": 20.2, "log10_rate_constant_per_second": {"r²SCAN+rVV10": [5.7, 8.5, 10.3], "rev-vdW-DF2": [6.5, 9.1, 10.9], "optB88-vdW": [3.9, 7.0, 9.1], "HSE06-D3(BJ)": [5.9, 8.6, 10.4], "ωB97M-V": [6.7, 9.3, 11.0], "spread": [2.8, 2.3, 1.9]}}}, "fastest_reaction_by_r²SCAN+rVV10_at_250_C": {"equation": "O–H* + SiMe₂(NMe₂)₂ → O–SiMe₂(NMe₂)* + HNMe₂", "sort": "exchange of its NMe₂ with the face's O–H", "lengths_at_its_top_Å": {"O–H, parting": 1.95, "H–N, forming": 1.02, "Si–O, forming": 2.2}, "desorption_barrier_of_the_by_product_eV": {"r²SCAN+rVV10": 0.41, "rev-vdW-DF2": 0.37, "optB88-vdW": 0.54, "HSE06-D3(BJ)": 0.41, "ωB97M-V": 0.45, "spread": "0.17 eV (41%)"}, "vibrations": "calculated", "log10_prefactor_per_second_at_250_C": 11.3}}}, "inhibitor_layers": {"TiSi₂(001)": {"form": "a layer of SiC₄H₁₂N and C₂H₆N from SiMe₂(NMe₂)₂, held by Si–Si and N–Ti bonds (SiMe₂(NMe₂)₂ → SiC₄H₁₂N* + C₂H₆N*)", "molecules_in_the_cell": 2, "molecules_per_nm2": 1.3, "height_Å": 4.4, "bonds_to_the_face_of_its_largest_fragment": {"Si–Si": {"for_each_molecule": 1.0, "mean_Å": 2.34}, "N–Ti": {"for_each_molecule": 1.0, "mean_Å": 2.3}}, "share_of_the_face_hidden_from_above": 0.8, "widest_opening_from_above_Å": 2.4, "widest_opening_with_one_missing_Å": 6.6, "energy_of_adding_the_first_eV": {"r²SCAN+rVV10": -2.14, "rev-vdW-DF2": -2.14, "optB88-vdW": -2.2, "spread": "0.06 eV (3%)"}, "loss_by_heat": {"equation": "C₄H₁₂NSi* → CH₃* + C₃H₉NSi*", "doubts": ["Only the scission of one of each molecule's Si–C bonds was searched. Its other bonds may part far sooner.", "Some of these results are doubtful; see the notes after them."], "reaction_energy_eV": {"r²SCAN+rVV10": 0.44, "rev-vdW-DF2": 0.5, "optB88-vdW": 0.52, "spread": "0.08 eV (18%)"}, "vibrations": "calculated and estimated", "log10_rate_of_crossing_its_top_per_molecule_per_second": {"r²SCAN+rVV10": [1.1, 3.4], "rev-vdW-DF2": [1.6, 3.8, 5.2], "optB88-vdW": [0.6, 2.9, 4.5]}, "notes_on_the_results": {"doubts": ["By r²SCAN+rVV10 at 250 °C its product mostly falls back, so its rate of crossing is an upper limit on its decomposing by this path.", "In C₄H₁₂NSi* → CH₃* + C₃H₉NSi* nothing was followed to the gas. Its products lie where the path ended, which may be far above their lowest places. So the molecule may decompose nearly as fast as it crosses that top."]}}, "loss_by_H₂O": {"equation": "C₄H₁₂NSi* + H₂O → C₄H₁₃NSi + OH*", "reaction_energy_with_the_by_product_in_the_gas_eV": {"r²SCAN+rVV10": 0.0, "rev-vdW-DF2": 0.02, "optB88-vdW": 0.03, "spread": "0.03 eV"}, "vibrations": "calculated", "log10_rate_per_molecule_per_second": {"r²SCAN+rVV10": [4.8, 4.4, 4.0], "rev-vdW-DF2": [4.6, 4.2, 3.9], "optB88-vdW": [4.5, 4.6, 4.3], "spread": [0.3, 0.4, 0.4]}}}, "SiO₂": {"form": "a layer of SiC₄H₁₂N from SiMe₂(NMe₂)₂, held by Si–O bonds, in place of some of the face's H (SiMe₂(NMe₂)₂ + H* → SiC₄H₁₂N* + C₂H₇N)", "molecules_in_the_cell": 3, "molecules_per_nm2": 2.1, "height_Å": 3.8, "bonds_to_the_face": {"Si–O": {"for_each_molecule": 1.0, "mean_Å": 1.68}}, "share_of_the_face_hidden_from_above": 0.74, "widest_opening_from_above_Å": 4.0, "widest_opening_with_one_missing_Å": 6.1, "face's_protons_left_in_the_cell": {"O–H": 3}, "energy_of_adding_the_first_eV": {"r²SCAN+rVV10": -1.47, "rev-vdW-DF2": -1.4, "optB88-vdW": -1.56, "HSE06-D3(BJ)": -1.49, "ωB97M-V": -1.41, "spread": "0.16 eV (11%)"}, "loss_by_heat": {"equation": "C₄H₁₂NOSi* + H* → C₄H₁₃NOSi", "doubts": ["Some of these results are doubtful; see the notes after them."], "reaction_energy_with_the_by_product_in_the_gas_eV": {"r²SCAN+rVV10": 2.52, "rev-vdW-DF2": 2.26, "optB88-vdW": 2.59, "HSE06-D3(BJ)": 2.54, "ωB97M-V": 2.56, "spread": "0.33 eV (13%)"}, "vibrations": "calculated", "log10_rate_per_molecule_per_second": {"r²SCAN+rVV10": [-11.2, -6.6, -3.4], "rev-vdW-DF2": [-9.2, -2.0], "optB88-vdW": [-10.5, -5.7, -2.6], "HSE06-D3(BJ)": [-10.9, -6.3, -3.2], "ωB97M-V": [-10.9, -6.3, -3.2]}, "notes_on_the_results": {"doubts": ["Another proposed path, which might be lower, came to nothing in DFT.", "A path with a saddle 0.22 eV lower was passed over, for its poorer product or its other stages.", "The layer is crowded, in that its weakest molecule gains 0.5 eV less than a lone one in r²SCAN+rVV10. Any one molecule's loss can relieve that, so a fast loss may only thin the layer."]}}, "loss_by_H₂O": {"equation": "C₄H₁₂NSi* + H₂O → C₄H₁₃NOSi + H*", "doubts": ["Some of these results are doubtful; see the notes after them."], "reaction_energy_with_the_by_product_in_the_gas_eV": {"r²SCAN+rVV10": 0.35, "rev-vdW-DF2": 0.25, "optB88-vdW": 0.52, "HSE06-D3(BJ)": 0.47, "ωB97M-V": 0.52, "spread": "0.27 eV (77%)"}, "vibrations": "calculated", "log10_rate_per_molecule_per_second": {"r²SCAN+rVV10": [-10.5, -8.3, -6.8], "rev-vdW-DF2": [-10.3, -8.2, -6.7], "optB88-vdW": [-10.3, -8.2, -6.7], "HSE06-D3(BJ)": [-11.8, -9.4, -7.7], "ωB97M-V": [-11.7, -9.3, -7.7], "spread": [1.5, 1.2, 1.0]}, "notes_on_the_results": {"doubts": ["The layer is crowded, in that its weakest molecule gains 0.5 eV less than a lone one in r²SCAN+rVV10. Any one molecule's loss can relieve that, so a fast loss may only thin the layer."]}}}}, "precursor_on_a_full_layer": {"TiSi₂(001)": {"note": "These take the layer as given, though r²SCAN+rVV10 doesn't show it to stay at 150 or 250 or 350 °C.", "cell": "1.57 nm², with 150 atoms in the slab and its layer, 2×2 k-points and a cutoff of 510 eV", "not_searched": ["The products of an attack across the Si–Si bond that anchors the inhibitor didn't keep their bonds as DFT relaxed them."], "whole_molecule": {"held_by": "bonding of its Cl to the face's Ti and bonding of its Hf to an inhibitor's C", "shortest_distances_Å": {"its Hf to an inhibitor's C": 2.64, "its Cl to the face's Ti": 2.71}, "height_of_its_Hf_above_the_undisturbed_layer's_highest_heavy_atom_Å": 1.5, "binding_energy_eV": {"r²SCAN+rVV10": -0.46, "rev-vdW-DF2": -0.32, "optB88-vdW": -0.49, "spread": "0.17 eV (37%)"}, "vibrations": "estimated", "desorption": {"log10_rate_constant_per_second": {"r²SCAN+rVV10": ["at once", "at once", "at once"], "rev-vdW-DF2": ["at once", "at once", "at once"], "optB88-vdW": ["at once", "at once", "at once"]}}}, "notes_on_the_results": {"doubts": ["The whole precursor binds more strongly once it has entered between the inhibitors, which is listed as a reaction."]}}, "SiO₂": {"cell": "1.45 nm², with 152 atoms in the slab and its layer, 1×1 k-points and a cutoff of 540 eV", "whole_molecule": {"held_by": "bonding of its Hf to the face's O, bonding of its Hf to an inhibitor's N and hydrogen bonding of its Cl to the face's H", "shortest_distances_Å": {"its Cl to the face's H": 2.38, "its Hf to an inhibitor's N": 2.51, "its Hf to the face's O": 2.29}, "height_of_its_Hf_above_the_undisturbed_layer's_highest_heavy_atom_Å": -0.4, "bader_charge_of_the_bound_molecule_e": -0.09, "binding_energy_eV": {"r²SCAN+rVV10": -1.1, "rev-vdW-DF2": -0.74, "optB88-vdW": -1.0, "HSE06-D3(BJ)": -1.06, "ωB97M-V": -1.35, "spread": "0.61 eV (55%)"}, "vibrations": "estimated", "desorption": {"log10_prefactor_per_second_at_250_C": 17.4, "log10_rate_constant_per_second": {"r²SCAN+rVV10": [4.7, 7.1, 8.8], "rev-vdW-DF2": [8.9, 10.5, 11.6], "optB88-vdW": [5.8, 8.1, 9.6], "HSE06-D3(BJ)": [5.1, 7.4, 9.0], "ωB97M-V": [1.6, 4.7, 6.7], "spread": [7.3, 5.8]}}}}}, "precursor_on_a_layer_with_one_molecule_missing": {"TiSi₂(001)": {"note": "These take the layer as given, though r²SCAN+rVV10 doesn't show it to stay at 150 or 250 or 350 °C.", "cell": "1.57 nm², with 123 atoms in the slab and its layer, 2×2 k-points and a cutoff of 510 eV", "doubts": ["Some of these results are doubtful; see the notes after them."], "not_searched": ["No further reaction was searched, since in the learned potential the precursor reacts freely with the face itself."], "whole_molecule": {"held_by": "bonding of its Hf to the face's Si and bonding of its Cl to the face's Ti", "shortest_distances_Å": {"its Cl to the face's Ti": 2.44, "its Hf to the face's Si": 2.62}, "height_of_its_Hf_above_the_undisturbed_layer's_highest_heavy_atom_Å": -1.2, "bader_charge_of_the_bound_molecule_e": -0.91, "binding_energy_eV": {"r²SCAN+rVV10": -3.9, "rev-vdW-DF2": -3.62, "optB88-vdW": -3.74, "spread": "0.28 eV (7%)"}, "vibrations": "estimated", "desorption": {"log10_prefactor_per_second_at_250_C": 17.6, "log10_rate_constant_per_second": {"r²SCAN+rVV10": [-27.5, -18.8, -13.0], "rev-vdW-DF2": [-24.1, -16.1, -10.7], "optB88-vdW": [-25.6, -17.3, -11.7], "spread": [3.4, 2.3]}}}, "fastest_reaction_by_r²SCAN+rVV10_at_250_C": {"equation": "HfCl₄ → HfCl₃* + Cl*", "doubts": ["Some of these results are doubtful; see the notes after them."], "sort": "scission of its Hf–Cl bond", "reaction_energy_eV": {"r²SCAN+rVV10": -3.69, "rev-vdW-DF2": -3.44, "optB88-vdW": -3.56, "spread": "0.25 eV (7%)"}, "vibrations": "from the clean face and estimated", "notes_on_the_results": {"doubts": ["Its energy rises all the way to its products, with no transition state. By r²SCAN+rVV10 at 250 °C its product mostly falls back, so its rate rests on the assumed further step, and would be higher if that is quicker, as when its parts move apart on the metal or one of them desorbs.", "Other bonds changed too, or an inhibitor was pushed up, and the energies include that."]}}, "notes_on_the_results": {"doubts": ["Other bonds changed too, or an inhibitor was pushed up, and the energies include that."]}}, "SiO₂": {"cell": "1.45 nm², with 135 atoms in the slab and its layer, 1×1 k-points and a cutoff of 540 eV", "whole_molecule": {"held_by": "bonding of its Hf to the face's O, bonding of its Hf to an inhibitor's N and hydrogen bonding of its Cl to the face's H", "shortest_distances_Å": {"its Cl to the face's H": 2.46, "its Hf to an inhibitor's N": 2.49, "its Hf to the face's O": 2.26}, "height_of_its_Hf_above_the_undisturbed_layer's_highest_heavy_atom_Å": -0.7, "bader_charge_of_the_bound_molecule_e": -0.1, "binding_energy_eV": {"r²SCAN+rVV10": -1.16, "rev-vdW-DF2": -0.82, "optB88-vdW": -1.07, "HSE06-D3(BJ)": -1.2, "ωB97M-V": -1.4, "spread": "0.58 eV (50%)"}, "vibrations": "estimated", "desorption": {"log10_prefactor_per_second_at_250_C": 18.0, "log10_rate_constant_per_second": {"r²SCAN+rVV10": [4.1, 6.8, 8.5], "rev-vdW-DF2": [8.1, 10.0, 11.3], "optB88-vdW": [5.1, 7.6, 9.2], "HSE06-D3(BJ)": [3.6, 6.4, 8.2], "ωB97M-V": [1.2, 4.4, 6.6], "spread": [6.9, 5.6, 4.7]}}}, "fastest_reaction_by_r²SCAN+rVV10_at_250_C": {"equation": "O–H* + HfCl₄ → O–HfCl₃* + HCl", "doubts": ["Some of these results are doubtful; see the notes after them."], "sort": "exchange of its Cl with the face's O–H", "lengths_at_its_top_Å": {"O–H, parting": 2.2, "H–Cl, forming": 1.32, "Hf–O, forming": 2.01}, "reaction_energy_with_the_by_product_in_the_gas_eV": {"r²SCAN+rVV10": -0.53, "rev-vdW-DF2": -0.35, "optB88-vdW": -0.58, "HSE06-D3(BJ)": -0.57, "ωB97M-V": -0.74, "spread": "0.39 eV (74%)"}, "vibrations": "from the clean face and estimated", "log10_prefactor_per_second_at_250_C": 13.1, "notes_on_the_results": {"doubts": ["Its saddle is so flat that the precursor's and the reacting atoms' vibrations show no unstable mode, so it may be only a shoulder.", "In the learned potential its products didn't keep the equation's bonds while they lay together on the surface, so only their energy apart is given.", "The search met a form of the layer that lies 0.30 eV below the one that it was given, and its energies count from that."]}}, "other_reactions": [{"equation": "O–[C₄H₁₂NSi]* + HfCl₄ → O–HfCl₃* + [C₄H₁₂NSi]Cl, where the inhibitor's group is in square brackets", "r²SCAN+rVV10": {"reaction_energy_with_the_by_product_in_the_gas_eV": 0.0}, "notes_on_the_results": {"doubts": ["The search met a form of the layer that lies 0.30 eV below the one that it was given, and its energies count from that."]}}], "notes_on_the_results": {"doubts": ["The search met a form of the layer that lies 0.30 eV below the one that it was given, and its energies count from that."]}}}, "comparison": {"about": "These are calculated steps on ideal slabs, and no forecast of whether or where a film grows, even where the methods agree. A rule that we built on such steps called 22 of 50 published cases of selective deposition rightly (44%), where always saying “no selectivity” gets 25. What follows comes from the same states as the rates above. The precursor's uptake is how often an empty site gains it for at least a second. Where the bound molecule stays that long, every collision is assumed to count, less any that a calculated saddle before that state turns back. Otherwise it's the collisions times the chance of its likeliest reaction that leaves its central atom there. It has a range where a product can fall back or carry that atom off, or where the whole molecule, if it ignored its neighbours, would fill most sites but leaves within a second, as the further step that uses that state up takes a second or no time. Where r²SCAN+rVV10 has a by-product leave within that second, its calculated exit is the further step, and gives no range. By our own criterion the inhibitor stays where a lone molecule takes the layer's form within 100 s at 100 Pa, and then can't return to the gas within a second. A form that loses an H to a metal, or an acidic one to a bare metallic nitride's N or a metal's adsorbed O (whose hop to the metal is assumed), stays instead unless it's over 0.2 eV uphill in free energy, with that H adsorbed or gone as H₂ at 0.1 Pa, and always where we lack the H's energy. The layer is then taken to be complete, unless heat removes one of its molecules, or takes one over the top of a scission on a metal (other than a β hydrogen's), within a second, which may only thin it, and the precursor then has no rate. Nor has it where a form that wouldn't last crosses such a top, or loses one of two fragments other than H, sooner than it returns to the gas. Otherwise, where no form stays the surface is taken to be clean, though a few molecules may still break there, and where only another form does, whose layer wasn't calculated, the precursor has no rate. A layer is full by our own cut-off on what a further molecule gains, and a missing molecule's site is as it was before the inhibitor came. Further bonds, cross-links and reactions of a molecule's leftover ligands are left out, and only a few sorts of loss were searched. A form that has given off a by-product is assumed not to return, though on a hydroxylated oxide it might, by taking a neighbouring OH's proton.", "the_inhibitor's_fate": {"TiSi₂(001)": {"note": "These leave out a possible way of decomposing, which wasn't searched.", "r²SCAN+rVV10": ["thins or decomposes", "thins or decomposes", "thins or decomposes"], "rev-vdW-DF2": ["thins or decomposes", "thins or decomposes", "thins or decomposes"], "optB88-vdW": ["thins or decomposes", "thins or decomposes", "thins or decomposes"]}, "SiO₂": {"r²SCAN+rVV10": ["stays", "stays", "stays"], "rev-vdW-DF2": ["stays", "stays", "stays"], "optB88-vdW": ["stays", "stays", "stays"], "HSE06-D3(BJ)": ["stays", "stays", "stays"], "ωB97M-V": ["stays", "stays", "stays"]}}, "log10_of_the_precursor's_uptake_on_TiSi₂(001)_over_that_on_SiO₂": {"without the inhibitor": {"r²SCAN+rVV10": [0.0, 0.0, 0.0], "rev-vdW-DF2": [0.1, 0.4, 1.0], "optB88-vdW": [0.0, 0.0, 0.1], "spread": [0.1, 0.4, 1.0]}}, "at_250_C": {"the inhibitor": "By r²SCAN+rVV10, on TiSi₂(001) the inhibitor thins or decomposes, and on SiO₂ it stays. On TiSi₂(001) the layer's form lasts only by the energy of its own first molecule, which is lower than that of the product that the reaction's path reached. On TiSi₂(001) heat breaks up a better-held molecule of the layer in very roughly 10^-3 s (C₄H₁₂NSi* → CH₃* + C₃H₉NSi*, +0.4 eV), though its fragments may rejoin. What that leaves can differ from the calculated gap. On TiSi₂(001) H₂O removes a better-held molecule of the layer in about 10^-4 s (C₄H₁₂NSi* + H₂O → C₄H₁₃NSi + OH*, +0.0 eV). What that leaves can differ from the calculated gap. On SiO₂ one more molecule would still lower the free energy, by up to 0.5 eV, so a real layer may be denser, and may block better. On SiO₂ each of its molecules keeps a reactive group on its Si, whose further reactions are left out.", "without the inhibitor": "By r²SCAN+rVV10, on TiSi₂(001) the precursor binds by 3.5 eV and stays, and is assumed to be taken up at every collision, which is an upper limit, as any barrier on its way in is left out. On SiO₂ the precursor is taken up by reacting (O–H* + HfCl₄ → O–HfCl₃* + HCl), at about 10^4 s⁻¹. Its calculated uptake is within tenfold on the two by all 3 methods. It's over 1 s⁻¹ on both by all 3 methods."}}, "run_times": {"about": "Measured hours of all the calculations that this pair draws on, most of which other records share. A card is a GPU.", "programs": ["dft", "dft", "PET-MAD-S 1.6.0", "simple-dftd3 1.7"], "r²SCAN+rVV10": {"core_hours": 1471.15}, "rev-vdW-DF2": {"core_hours": 100.19}, "optB88-vdW": {"core_hours": 96.83}, "HSE06-D3(BJ)": {"core_hours": 19.72, "card_hours": 0.17}, "ωB97M-V": {"core_hours": 30.64, "card_hours": 0.32}, "searches, and other runs": {"core_hours": 663.99, "card_hours": 0.19}}}